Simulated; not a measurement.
{"formula": "Cs3Hg2CdCl9", "space_group": "P-3m1", "property": "relaxed structure and formation energy", "method": {"name": "r²SCAN+rVV10", "program": "dft"}, "notes": ["A learned potential took the relaxation's first steps, and DFT finished it. No distortion of lower symmetry was looked for, except any that an order of spins or orbitals brings, so the crystal may be unstable against one.", "The values with spin–orbit coupling rest on a further run, with no atom moved. All the others leave it out.", "The hull is built from a list of measured and predicted phases of these elements, in the same method. Most of those were relaxed by a learned potential and then loosely by DFT, which in a few left the potential's cell as it was.", "A label such as Cs1 counts that element's sites, in the structure's order.", "The formation energy is relative to bcc Cs, solid Hg, hcp Cd and Cl₂ molecules.", "Our list of phases has no other structure of this formula, so none was compared."], "caution": "Some of these results are doubtful; see the notes after them.", "structure": {"cell": {"a": 7.439, "c": 9.113}, "sites": [["Cs", "1a", 0, 0, 0], ["Cs", "2d", "1/3", "2/3", 0.3328], ["Hg", "2d", "1/3", "2/3", 0.8315], ["Cd", "1b", 0, 0, 0.5], ["Cl", "3e", 0.5, 0, 0], ["Cl", "6i", 0.1652, 0.8348, 0.6645]], "relaxed_in": "r²SCAN+rVV10", "before_relaxation": {"source": "a calculated one from the Alexandria database", "space_group": "P-3m1", "cell": {"a": 7.602, "c": 9.309}, "sites": [["Cs", "1a", 0, 0, 0], ["Cs", "2d", "1/3", "2/3", 0.3337], ["Hg", "2d", "1/3", "2/3", 0.8316], ["Cd", "1b", 0, 0, 0.5], ["Cl", "3e", 0.5, 0, 0], ["Cl", "6i", 0.1652, 0.8348, 0.6643]]}}, "values": {"formation_energy_eV_per_atom": -1.616, "energy_above_hull_meV_per_atom": 7, "cohesive_energy_eV_per_atom": 2.75, "band_gap_eV": 0.59, "gap_is_direct": false, "least_direct_gap_eV": 1.04, "density_g_per_cm3": 4.68, "volume_Å3_per_atom": 29.12, "magnetic_order": "none", "formation_energy_with_spin_orbit_eV_per_atom": -1.611, "band_gap_with_spin_orbit_eV": 0.55, "least_direct_gap_with_spin_orbit_eV": 0.99, "dimensions_of_bonding": 3, "is_polar": false, "nearest_neighbours_Å": {"Cd–Cl": 2.6, "Hg–Cl": 2.64, "Cs–Cl": 3.72}, "neighbours": {"Cs1": "12 Cl (6 at 3.72 and 6 at 3.73 Å) [CsCl₁₂ cuboctahedron]", "Cs2": "12 Cl at 3.72 Å [CsCl₁₂ cuboctahedron]", "Hg": "6 Cl (3 at 2.64 and 3 at 2.65 Å) [HgCl₆ octahedron]", "Cd": "6 Cl at 2.60 Å [CdCl₆ octahedron]", "Cl1": "2 Hg at 2.64 Å (180° apart) and 4 Cs at 3.72 Å", "Cl2": "1 Cd at 2.60 Å, 1 Hg at 2.65 Å (Cd–Cl–Hg 180°) and 4 Cs (3 at 3.72 and 1 at 3.73 Å)"}, "lowest_mixture_of_other_formulas": [{"formula": "CsHgCl3", "space_group": "P3_2", "share_of_atoms": 0.667, "formation_energy_eV_per_atom": -1.502, "structure_is_from": "the Materials Project"}, {"formula": "CsCdCl3", "space_group": "P6_3/mmc", "share_of_atoms": 0.333, "formation_energy_eV_per_atom": -1.864, "structure_is_from": "the Materials Project"}], "energy_above_that_mixture_meV_per_atom": 7}, "notes_on_the_results": {"notes": ["With a gap as narrow as this crystal's, r²SCAN+rVV10 can put the wrong valley lowest, as it does in Ge.", "Through its 6 Cl, Hg shares corners with 3 Hg (Hg–Cl–Hg 180°) and 3 Cd. Through its 6 Cl, Cd shares corners with 6 Hg. That count leaves out Cs.", "No moments survive from a start with parallel spins.", "The band gap is indirect, from A to Γ. The least direct gap lies at a point near k = (0.04, 0, 0.07). Here k is in the reciprocal axes of the conventional cell.", "At its size, the gap in r²SCAN+rVV10 is typically 20 to 40% too narrow, by our tests, and can be under half the real one."], "on_the_method": {"known_error": "On compounds with a large volume per atom in our tests, it missed measured formation enthalpies by 0.06 eV per atom and volumes by 1.7% on average. Its competing phases and elements may have used any of our builds. Put on one zero, their energies agreed within 0.13 meV per atom in nine of ten, but about one magnetic run in fifty ended in another state."}}, "run_times": {"relaxation_and_ground_state": ["The learned potential PET-MAD, first guess at the structure, which DFT may not use (15 atoms): 13 s on 4 vCPUs (Intel Xeon).", "r²SCAN+rVV10 single point, 3 runs (15 atoms): from 13 s (36 k-points) to 28 s (18 k-points, spin-polarised) on 4 vCPUs (Intel Xeon), summing to 60 s.", "r²SCAN+rVV10 single point (15 atoms, 144 k-points): 18 s on 16 vCPUs (Intel Xeon).", "r²SCAN+rVV10 relaxation (15 atoms, 4×4×4 k-mesh, 5 steps): 14 s on 16 vCPUs (Intel Xeon).", "r²SCAN+rVV10 single point with band energies, 2 runs (15 atoms, 72 k-points): 9 s (bands at 12 k-points) and 14 s (bands at 38 k-points) on 16 vCPUs (Intel Xeon).", "r²SCAN+rVV10 single point with band energies, 3 runs (15 atoms, 72 k-points, bands at 6 k-points): 16 to 21 s each on 4 vCPUs (Intel Xeon), summing to 57 s.", "r²SCAN+rVV10+SOC single point with band energies (15 atoms, 36 k-points, bands at 10 k-points): 12 s on 16 vCPUs (Intel Xeon).", "Together these used 27 vCPU-minutes."]}}